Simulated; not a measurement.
{"formula": "Ca3Hf2ZrN6", "space_group": "C2/m", "property": "relaxed structure and formation energy", "method": {"name": "r²SCAN", "program": "dft", "known_error": "On compounds other than oxides and halides in our tests, it missed measured formation enthalpies by 0.06 eV per atom and volumes by 1.6% on average. Its competing phases and elements may have used any of our builds. Put on one zero, their energies agreed within 0.13 meV per atom in nine of ten, but about one magnetic run in fifty ended in another state."}, "notes": ["A learned potential took the relaxation's first steps, and DFT finished it. No distortion of lower symmetry was looked for, except any that an order of spins or orbitals brings, so the crystal may be unstable against one.", "The values with spin–orbit coupling rest on a further run, with no atom moved. All the others leave it out.", "The hull is built from a list of measured and predicted phases of these elements, in the same method. Most of those were relaxed by a learned potential and then loosely by DFT, which in a few left the potential's cell as it was.", "In our tests the cohesive energies of 22 transition metals missed by 0.4 eV per atom on average, and a compound carries its elements' errors in proportion.", "A label such as Ca1 counts that element's sites, in the structure's order.", "The formation energy is relative to fcc Ca, hcp Hf, ω-Zr (lower in r²SCAN than its usual form) and N₂ molecules.", "Our list of phases has no other structure of this formula, so none was compared."], "structure": {"cell": {"a": 5.697, "b": 9.867, "c": 5.901, "beta": 108.77}, "sites": [["Ca", "2a", 0, 0, 0], ["Ca", "4g", 0, 0.3333, 0], ["Hf", "4h", 0, 0.1667, 0.5], ["Zr", "2d", 0, 0.5, 0.5], ["N", "4i", 0.2357, 0, 0.7136], ["N", "8j", 0.2389, 0.3322, 0.7136]], "relaxed_in": "r²SCAN", "before_relaxation": {"source": "a calculated one from the Alexandria database", "space_group": "C2/m", "cell": {"a": 5.723, "b": 9.912, "c": 5.929, "beta": 108.77}, "sites": [["Ca", "2a", 0, 0, 0], ["Ca", "4g", 0, 0.3334, 0], ["Hf", "4h", 0, 0.1667, 0.5], ["Zr", "2d", 0, 0.5, 0.5], ["N", "4i", 0.2345, 0, 0.7138], ["N", "8j", 0.2396, 0.3316, 0.7137]]}}, "values": {"formation_energy_eV_per_atom": -1.8, "energy_above_hull_meV_per_atom": 1, "cohesive_energy_eV_per_atom": 6.25, "band_gap_eV": 0.85, "gap_is_direct": false, "least_direct_gap_eV": 1.59, "density_g_per_cm3": 6.9, "volume_Å3_per_atom": 13.09, "magnetic_order": "none", "formation_energy_with_spin_orbit_eV_per_atom": -1.799, "band_gap_with_spin_orbit_eV": 0.82, "least_direct_gap_with_spin_orbit_eV": 1.52, "dimensions_of_bonding": 3, "is_polar": false, "nearest_neighbours_Å": {"Hf–N": 2.24, "Zr–N": 2.25, "Ca–N": 2.47}, "neighbours": {"Ca1": "6 N (2 at 2.47 and 4 at 2.49 Å) [CaN₆ octahedron, angles 83 to 97°]", "Ca2": "6 N (2 at 2.47 and 4 at 2.49 Å) [CaN₆ octahedron, angles 83 to 97°]", "Hf": "6 N at 2.24 Å, 3 Zr at 3.29 Å and 3 Hf at 3.29 Å [HfN₆ octahedron, angles 85 to 94°]", "Zr": "6 N at 2.25 Å and 6 Hf at 3.29 Å [ZrN₆ octahedron, angles 85 to 95°]", "N1": "2 Hf at 2.24 Å, 1 Zr at 2.25 Å and 3 Ca (1 at 2.47 and 2 at 2.49 Å)", "N2": "2 Hf at 2.24 Å, 1 Zr at 2.25 Å and 3 Ca (1 at 2.47 and 2 at 2.49 Å)"}, "shortest_distances_of_other_pairs_Å": {"Ca–Ca": 3.29, "Ca–Hf": 3.38, "Ca–Zr": 3.38}, "lowest_mixture_of_other_formulas": [{"formula": "CaHfN2", "space_group": "R-3m", "share_of_atoms": 0.667, "formation_energy_eV_per_atom": -1.818, "structure_is_from": "the Materials Project"}, {"formula": "CaZrN2", "space_group": "R-3m", "share_of_atoms": 0.333, "formation_energy_eV_per_atom": -1.767, "structure_is_from": "the Materials Project"}], "energy_above_that_mixture_meV_per_atom": 1}, "notes_on_the_results": {"notes": ["Through its 6 N, each Ca shares edges with 6 Ca, 4 Hf and 2 Zr, and corners with 4 Hf and 2 Zr. Through its 6 N, Hf shares edges with 6 Ca, 3 Hf and 3 Zr, and corners with 6 Ca. Through its 6 N, Zr shares edges with 6 Ca and 6 Hf, and corners with 6 Ca.", "The relaxed crystal is itself among the listed phases, one from Alexandria.", "No moments survive from a start with parallel spins.", "The band gap is indirect, from Γ to the zone-boundary point k = (0.5, 0.5, −0.5). The least direct gap lies at the zone-boundary point k = (0.5, 0.5, −0.5). Here k is in the reciprocal axes of the conventional cell.", "At its size, the gap in r²SCAN is typically 20 to 40% too narrow, by our tests, and can be under half the real one."]}, "run_times": {"relaxation_and_ground_state": ["The learned potential PET-MAD, first guess at the structure, which DFT may not use (12 atoms): 19 s on 4 vCPUs (AMD EPYC).", "r²SCAN single point, 3 runs (12 atoms): from 11 s (84 k-points) to 22 s (256 k-points) on 4 vCPUs (AMD EPYC), summing to 55 s.", "r²SCAN relaxation (12 atoms, 63 k-points, 5 steps): 23 s on 4 vCPUs (AMD EPYC).", "r²SCAN single point with band energies (12 atoms, 160 k-points, bands at 227 k-points): 16 s on 16 vCPUs (AMD EPYC).", "r²SCAN single point with band energies (12 atoms, 160 k-points, bands at 18 k-points): 30 s on 4 vCPUs (AMD EPYC).", "r²SCAN+SOC single point with band energies (12 atoms, 84 k-points, bands at 11 k-points): 16 s on 16 vCPUs (AMD EPYC).", "Together these used 17 vCPU-minutes."]}}